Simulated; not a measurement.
{"formula": "RuRhSn4", "space_group": "I4/mcm", "property": "plasma frequency and Fermi velocity", "method": {"name": "r²SCAN", "program": "The DFT code and BoltzTraP2 26.3.1", "known_error": "In our tests on 28 metals, its plasma frequencies missed the measured ones by 13% in the median and were mostly too high, most of all in the magnets Fe and FeSn, at 1.7 and 2.6 times the measured."}, "notes": ["BoltzTraP2 interpolated the bands from 3848 irreducible k-points. The sums over the Fermi surface are at 300 K, without spin–orbit coupling. The plasma frequency is Drude's, unscreened. All electrons are taken to have one mean free path λ, which isn't calculated. Correlations that make electrons heavier are left out."], "structure": {"cell": {"a": 6.396, "c": 11.631}, "sites": [["Ru", "4a", 0, 0, 0.25], ["Rh", "4c", 0, 0, 0], ["Sn", "16l", 0.1624, 0.6624, 0.1301]], "relaxed_in": "r²SCAN", "starting_structure": "a calculated one from the Open Quantum Materials Database"}, "values": {"plasma_frequency_eV": 4.27, "rms_fermi_velocity_1e5_m_per_s": 5.63, "resistivity_times_mean_free_path_1e-16_ohm_m2": 16.4, "lowest_plasma_frequency_eV": 3.41, "highest_plasma_frequency_eV": 4.65, "resistivity_times_mean_free_path_along_best_axis_1e-16_ohm_m2": 14.1, "resistivity_times_mean_free_path_along_worst_axis_1e-16_ohm_m2": 24.8}, "ground_state": {"method": "r²SCAN", "program": "dft", "energy_above_hull_meV_per_atom": 80, "magnetic_order": "none"}, "notes_on_the_results": {"notes": ["The plasma frequency is 4.65 eV in the ab plane and 3.41 along c, with a root mean square of 4.27. On their own k-mesh, these sums have 0.44 states per eV and atom at the Fermi level.", "The resistivity times λ is 14.1 × 10⁻¹⁶ Ω m² in the ab plane and 24.8 along c, with a harmonic mean of 16.4."]}, "run_times": {"this_property": ["r²SCAN single point with band energies (12 atoms, 200 k-points, bands at 39 k-points): 47 s on 4 vCPUs (Intel Xeon).", "r²SCAN single point with band energies, 12 runs (12 atoms, 200 k-points): from 16 s (bands at 89 k-points) to 81 s (bands at 1,283 k-points) on 16 vCPUs (Intel Xeon), summing to 10 min.", "BoltzTraP2, band interpolation and Boltzmann transport, 5 runs (12 atoms, 6 bands): from 5 s (89 irreducible k-points) to 16 s (1,452 irreducible k-points) on 4 vCPUs (AMD EPYC), summing to 41 s.", "BoltzTraP2, band interpolation and Boltzmann transport (12 atoms, 6 bands, 3,848 irreducible k-points): 81 s on 32 vCPUs (AMD EPYC).", "Together these used 3.5 vCPU-hours."]}}